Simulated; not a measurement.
{"formula": "AgTa(PO4)2", "space_group": "C2/m", "property": "effective masses", "method": {"name": "r²SCAN without spin–orbit coupling or phonons, as the bare bands' conductivity masses, averaged over each edge's carriers at 300 K", "program": "The DFT code and BoltzTraP2 26.3.1", "known_error": "We have no test on bands as narrow as its holes', whose masses depend strongly on the functional, and whose real carriers often hop as small polarons, while in our tests the electrons' masses of 12 semiconductors were 8% off HSE06's."}, "notes": ["A carrier's mass is the harmonic mean over directions.", "The distance to the next band is the least at one k-point, among the states within 0.1 eV of the edge.", "Spin–orbit coupling on its heavy atoms can change the masses markedly.", "Coordinates of k are in the reciprocal axes of the conventional cell.", "The remaining notes are on the crystal's structure and ground state.", "r²SCAN puts Cu's and Ag's filled d levels too high, so such a compound's gap is typically 0.8 to 1.5 eV too narrow, and can close.", "With spin–orbit coupling a gap in r²SCAN is usually too narrow, so it needn't be nearer the real one than the gap without."], "values": {"electron_mass_mₑ": 1.5, "electron_masses_by_direction_mₑ": {"along b": 0.71, "at 3° from the normal to the bc plane": 2.2, "at 3° from c": 9.6}, "electron_density_of_states_mass_mₑ": 2.0, "effective_density_of_conduction_states_at_300_K_per_cm3": 7e+19, "conduction_bottom_at": "Γ", "distance_to_the_next_conduction_band_eV": 0.17, "hole_mass_mₑ": 10, "hole_masses_by_direction_mₑ": {"at 2° from the normal to the ab plane": 6.7, "at 2° from a": 11, "along b": 19}, "hole_density_of_states_mass_mₑ": 15, "effective_density_of_valence_states_at_300_K_per_cm3": 1.5e+21, "valence_top_at": "zone-boundary point k = (0.5, 0.5, −0.5)", "distance_to_the_next_valence_band_eV": 0.42}, "structure": {"cell": {"a": 8.653, "b": 5.262, "c": 8.106, "beta": 99.32}, "sites": [["Ag", "2a", 0, 0, 0], ["Ta", "2c", 0, 0, 0.5], ["P", "4i", 0.3159, 0, 0.2907], ["O", "4i", 0.1984, 0, 0.417], ["O", "4i", 0.239, 0, 0.1135], ["O", "8j", 0.0778, 0.2643, 0.6653]], "relaxed_in": "r²SCAN", "starting_structure": "a calculated one from the Alexandria database"}, "ground_state": {"method": "r²SCAN", "program": "dft", "energy_above_hull_meV_per_atom": 13, "magnetic_order": "none"}, "run_times": {"this_property": ["r²SCAN single point with band energies (12 atoms, 63 k-points, bands at 82 k-points): 17 s on 4 vCPUs (AMD EPYC).", "r²SCAN single point with band energies, 4 runs (12 atoms, 63 k-points): from 9 s (bands at 299 k-points) to 12 s (bands at 320 k-points) on 16 vCPUs (AMD EPYC), summing to 40 s.", "BoltzTraP2, band interpolation and Boltzmann transport (12 atoms, 4 bands, 598 irreducible k-points): 6 s on 4 vCPUs (Intel Xeon).", "Together these used 12 vCPU-minutes."]}}